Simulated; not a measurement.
{"formula": "CsTiSnBr6", "space_group": "C2", "property": "electric field gradients and quadrupole couplings", "method": {"name": "r²SCAN+U+rVV10 (U = 1.4 eV on Ti)", "program": "dft", "known_error": "In our tests on 74 crystals, none a known magnet or with a U, 83 quadrupole couplings lay typically 10% from the measured ones, but small ones can be far off, and in four salts with nearly degenerate d orbitals Fe's Mössbauer splittings were mostly 1.6 to 3 times too large."}, "notes": ["The gradients are for atoms at rest. Vzz is the tensor's principal value of largest size. A coupling is the size of eQVzz/h, for the isotope's tabulated quadrupole moment Q (Stone, IAEA, INDC(NDS)-0833, 2021). A site's number counts its element's sites in the structure's order.", "Spin–orbit coupling is left out, which can move the gradients at and beside Sn. In our tests it moved some heavy elements' by next to nothing, and Bi's in Bi₂Se₃ by over half.", "The gradients are those of the magnetic state, whose order, uneven filling of the orbitals or slight distortion can give a site a gradient or an asymmetry that the structure's symmetry forbids. Where it makes a site's atoms differ, the largest is given. An NQR line leaves out the hyperfine field of that order, which would split it.", "The remaining notes are on the crystal's structure and ground state.", "In our tests on five chlorides and bromides, the gap in r²SCAN with a U was up to 1.5 eV too narrow.", "r²SCAN+U+rVV10 can choose the wrong magnetic order, or give one to a crystal that really has none.", "A U can give moments to a compound with one d electron that really has none, as it does the metal SrVO₃, and VO₂, whose ions really pair.", "With a U, an order of the d orbitals can distort a crystal far more than it really does."], "caution": "Some of these results are doubtful; see the notes after them.", "values": {"sites": {"Cs": {"Vzz_1e21_V_per_m2": 4.28, "asymmetry": 0.51, "isotope": "133Cs", "quadrupole_coupling_size_MHz": 0.355, "highest_NQR_line_MHz": 0.074}, "Ti": {"Vzz_1e21_V_per_m2": 6.67, "asymmetry": 0.04, "isotope": "49Ti", "quadrupole_coupling_size_MHz": 39.8, "highest_NQR_line_MHz": 8.53}, "Sn": {"Vzz_1e21_V_per_m2": -4.19, "asymmetry": 0.96}, "Br1": {"Vzz_1e21_V_per_m2": -17.3, "asymmetry": 0.54, "Vzz_axis": "at 88° to its shortest bond (to Ti)", "isotope": "79Br", "quadrupole_coupling_size_MHz": 129, "highest_NQR_line_MHz": 67.8}, "Br2": {"Vzz_1e21_V_per_m2": -17.1, "asymmetry": 0.54, "Vzz_axis": "at 87° to its shortest bond (to Ti)", "isotope": "79Br", "quadrupole_coupling_size_MHz": 128, "highest_NQR_line_MHz": 66.8}, "Br3": {"Vzz_1e21_V_per_m2": 14.1, "asymmetry": 0.73, "Vzz_axis": "towards a neighbouring Ti", "isotope": "79Br", "quadrupole_coupling_size_MHz": 105, "highest_NQR_line_MHz": 57.0}}}, "structure": {"cell": {"a": 7.874, "b": 11.616, "c": 7.438, "beta": 93.09}, "sites": [["Cs", "2a", 0, 0, 0], ["Ti", "2b", 0, 0.3382, 0.5], ["Sn", "2b", 0, 0.6926, 0.5], ["Br", "4c", 0.1456, 0.5048, 0.6923], ["Br", "4c", 0.1854, 0.1917, 0.6979], ["Br", "4c", 0.2246, 0.3291, 0.265]], "relaxed_in": "r²SCAN+U+rVV10 (U = 1.4 eV on Ti)", "starting_structure": "a calculated one from the Alexandria database"}, "ground_state": {"method": "r²SCAN+U+rVV10", "program": "dft", "energy_above_hull_meV_per_atom": 66, "magnetic_order": "ferromagnetic", "kind_of_order_is_decided_in_this_method": false}, "notes_on_the_results": {"notes": ["By Löwdin's projections, Br1's p orbital along the axis of Vzz holds 1.91 electrons, and the two across it 1.73 each on average; Br2's p orbital along the axis of Vzz holds 1.93 electrons, and the two across it 1.75 each on average; Br3's p orbital along the axis of Vzz holds 1.73 electrons, and the two across it 1.84 each on average. These counts move charge from anions to cations, so they compare only between sites with like neighbours, and to about 0.03 electron. In our tests an imbalance of under 0.2 electron followed the gradient poorly.", "Where the asymmetry is near 1, Vzz's sign and axis say little.", "The remaining notes are on the crystal's structure and ground state.", "The crystal's relaxation moved far from the starting structure.", "The crystal's relaxation began in space group P312 with 9 atoms in the primitive cell, and didn't keep that symmetry.", "The magnetic order is undecided, since the lowest states are too close to rank with confidence. The spins lie 7.0 Å or more apart and hardly couple, so they would be paramagnetic at all but the lowest temperatures.", "The electrons with a U may settle in several states, and this is the lowest that a search found in this cell."]}, "run_times": {"this_property": ["r²SCAN+U+rVV10 single point with electric field gradients (9 atoms, 128 k-points, spin-polarised): 18 s on 16 vCPUs (AMD EPYC).", "r²SCAN+U+rVV10 single point (9 atoms, 128 k-points, spin-polarised): 66 s on 16 vCPUs (Intel Xeon).", "Together these used 22 vCPU-minutes."]}}